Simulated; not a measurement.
{"formula": "Ag", "space_group": "Fm-3m", "property": "the elastic constants, and the bulk, shear and Young's moduli", "method": {"name": "small strains, starting from the crystal as relaxed in rVV10", "program": "VASP 6.6.1", "run_in": "rVV10", "as_run": ["VASP strained the relaxed crystal, in rVV10."], "in_general": "The cell is strained slightly along each independent direction, its atoms are relaxed, and the elastic constants are read from the stresses, in the ground state's own method and magnetic order. The moduli are Hill's means for a dense polycrystal at 0 K. They say how a perfect crystal gives at first, and nothing of when it yields or breaks. Our DFT code, VASP or ABINIT gives the forces and stresses, and our own scripts fit the constants to them. Outside our DFT code they also relax the atoms, and they correct VASP's stress for its cutoff."}, "notes": ["VASP strained the relaxed crystal, in rVV10."], "structure": {"cell": {"a": 4.17}, "sites": [["Ag", "4a", 0, 0, 0]], "relaxed_in": "rVV10", "starting_structure": "a measured one from the Crystallography Open Database"}, "values": {"bulk_modulus_in_GPa": 93, "shear_modulus_in_GPa": 26, "Young's_modulus_in_GPa": 72}, "notes_on_the_results": {"notes": ["Elastic constants in GPa (atoms relaxed under strains of about 2%): C₁₁ = 112, C₁₂ = 83.7, C₄₄ = 40.4.", "A polycrystal, by Hill's mean: bulk modulus 93.1 GPa, shear modulus 26.4 GPa, Young's modulus 72.4 GPa, Poisson's ratio 0.37."]}, "run_times": {"this_calculation": ["The learned potential PET-OMat, finite-difference Hessian to precondition DFT's relaxation, 2 runs (1 atom): 1 s each on 4 vCPUs (AMD EPYC).", "VASP, rVV10 relaxation in a fixed cell for the elastic constants, 2 runs (1 atom, 28×28×28 k-mesh, 1 step): 1.7 to 2.1 min each on 16 vCPUs.", "Together these used 62 vCPU-minutes."]}}